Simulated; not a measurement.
{"formula": "LiYCr2O8", "space_group": "I-4m2", "property": "band gap under pressure", "method": {"name": "r²SCAN, from cells of slightly less and more volume with the shape and atoms relaxed, at 0 K", "program": "dft", "known_error": "In our tests of r²SCAN on nine mostly stiff crystals without moments, the gap's dE/d ln V was on average 1.0 eV from the measured one and its dE/dP 7 meV per GPa, though a soft crystal's error per GPa can be many times that."}, "notes": ["The remaining notes are on the crystal's structure and ground state.", "The gap in r²SCAN is typically 20 to 30% too narrow, by our tests."], "caution": "Some of these results are doubtful; see the notes after them.", "structure": {"cell": {"a": 7.042, "c": 6.145}, "sites": [["Li", "2a", 0, 0, 0], ["Y", "2c", 0, 0.5, 0.25], ["Cr", "2b", 0, 0, 0.5], ["Cr", "2d", 0, 0.5, 0.75], ["O", "8i", 0.1863, 0, 0.6584], ["O", "8i", 0.3172, 0, 0.0838]], "relaxed_in": "r²SCAN", "starting_structure": "a calculated one, made by putting other elements into a structure from the Materials Project or the Crystallography Open Database and relaxing it with the learned potential PET-OMat"}, "values": {"gap_slope_with_pressure_meV_per_GPa": -10.9, "gap_slope_with_log_volume_eV": 0.91, "least_direct_gap_slope_with_log_volume_eV": 0.91, "hydrostatic_bulk_modulus_GPa": 83.9}, "ground_state": {"method": "r²SCAN", "program": "dft", "energy_above_hull_meV_per_atom": 3, "band_gap_eV": 2.39, "magnetic_order": "none"}, "notes_on_the_results": {"notes": ["With 2% less and more volume (steps of 0.02 in ln V), and the shape and atoms relaxed, the pressure changes by +1.77 and −1.58 GPa, which is a bulk modulus of 83.9 GPa. Each 1% of volume changes a by 0.41% and c by 0.19%.", "The r²SCAN gap changes by −18 meV when squeezed and by +18 meV when stretched, so dE/d ln V is 0.91 eV and dE/dP is −10.9 meV per GPa.", "The gap stays direct, so the least direct gap has nearly the same slope.", "A slope of under 1 eV in the volume is within the method's error, so even its sign is unsure."]}, "run_times": {"this_property": ["r²SCAN relaxation in a fixed cell, 5 runs (12 atoms, 256 k-points): from 7 s (1 step) to 35 s (4 steps) on 16 vCPUs (Intel Xeon), summing to 73 s.", "r²SCAN single point with band energies, 3 runs (12 atoms, 4×4×4 k-mesh, bands at 38 k-points): 16 s each on 4 vCPUs (Intel Xeon), summing to 48 s.", "Together these used 23 vCPU-minutes."]}}